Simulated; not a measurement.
{"formula": "Y3Pd20Ge6", "space_group": "Fm-3m", "property": "relaxed structure and formation energy", "method": {"name": "r²SCAN", "program": "dft", "known_error": "On alloys and other crystals with few anions or none in our tests, it missed measured formation enthalpies by 0.05 eV per atom and volumes by 1.5% on average. Its competing phases and elements may have used any of our builds. Put on one zero, their energies agreed within 0.13 meV per atom in nine of ten, but about one magnetic run in fifty ended in another state."}, "notes": ["A learned potential took the relaxation's first steps, and DFT finished it. No distortion of lower symmetry was looked for, except any that an order of spins or orbitals brings, so the crystal may be unstable against one.", "The hull is built from a list of measured and predicted phases of these elements, in the same method. Most of those were relaxed by a learned potential and then loosely by DFT, which in a few left the potential's cell as it was.", "In our tests the cohesive energies of 22 transition metals missed by 0.4 eV per atom on average, and a compound carries its elements' errors in proportion.", "The states at the Fermi level are averaged over about 0.1 eV.", "A label such as Y1 counts that element's sites, in the structure's order.", "The formation energy is relative to hcp Y (ferromagnetic in r²SCAN, unlike the real metal; the moments lower that metal by about 40 meV per Y atom), fcc Pd (ferromagnetic in r²SCAN, unlike the real metal; the moments lower that metal by about 10 meV per Pd atom) and diamond Ge.", "Our list of phases has no other structure of this formula, so none was compared."], "structure": {"cell": {"a": 12.403}, "sites": [["Y", "4a", 0, 0, 0], ["Y", "8c", 0.25, 0.25, 0.25], ["Pd", "32f", 0.3818, 0.3818, 0.3818], ["Pd", "48h", 0, 0.1738, 0.1738], ["Ge", "24e", 0.2677, 0, 0]], "relaxed_in": "r²SCAN", "before_relaxation": {"source": "a calculated one from the Alexandria database", "space_group": "Fm-3m", "cell": {"a": 12.509}, "sites": [["Y", "4a", 0, 0, 0], ["Y", "8c", 0.25, 0.25, 0.25], ["Pd", "32f", 0.3814, 0.3814, 0.3814], ["Pd", "48h", 0, 0.1735, 0.1735], ["Ge", "24e", 0.2684, 0, 0]]}}, "values": {"formation_energy_eV_per_atom": -0.679, "energy_above_hull_meV_per_atom": 11, "cohesive_energy_eV_per_atom": 4.74, "band_gap_eV": 0.0, "states_at_fermi_level_per_eV_per_atom": 0.38, "unenhanced_sommerfeld_coefficient_mJ_per_K2_per_mol_of_atoms": 0.9, "density_g_per_cm3": 9.86, "volume_Å3_per_atom": 16.45, "magnetic_order": "none", "dimensions_of_bonding": 3, "is_polar": false, "nearest_neighbours_Å": {"Pd–Ge": 2.45, "Y–Pd": 2.83}, "neighbours": {"Y1": "12 Pd at 3.05 Å and 6 Ge at 3.32 Å", "Y2": "16 Pd (4 at 2.83 and 12 at 3.38 Å)", "Pd1": "3 Ge at 2.51 Å, 1 Y at 2.83 Å and 9 Pd (3 at 2.93 and 6 at 3.05 Å)", "Pd2": "2 Ge at 2.45 Å, 9 Pd (1 at 2.67 and 8 at 3.05 Å) and 3 Y (1 at 3.05 and 2 at 3.38 Å)", "Ge": "8 Pd (4 at 2.45 and 4 at 2.51 Å) and 1 Y at 3.32 Å"}, "lowest_mixture_of_other_formulas": [{"formula": "YPd5Ge", "space_group": "P4/mmm", "share_of_atoms": 0.563, "formation_energy_eV_per_atom": -0.753, "structure_is_from": "Alexandria"}, {"formula": "Pd2Ge", "space_group": "P-62m", "share_of_atoms": 0.276, "formation_energy_eV_per_atom": -0.522, "structure_is_from": "the Materials Project"}, {"formula": "Y2Pd9Ge3", "space_group": "C2/c", "share_of_atoms": 0.161, "formation_energy_eV_per_atom": -0.754, "structure_is_from": "Alexandria"}], "energy_above_that_mixture_meV_per_atom": 11}, "notes_on_the_results": {"notes": ["The relaxed crystal is itself among the listed phases, one built by analogy with a form of Sm₃Pd₂₀Ge₆.", "No lower state came from starting with parallel spins."]}, "run_times": {"relaxation_and_ground_state": ["The learned potential PET-MAD, first guess at the structure, which DFT may not use (29 atoms): 10 s on 4 vCPUs (Intel Xeon).", "r²SCAN single point, 4 runs (29 atoms): from 20 s (4×4×4 k-mesh, light settings) to 45 s (4×4×4 k-mesh, spin-polarised, light settings) on 4 vCPUs (Intel Xeon), summing to 2.4 min.", "r²SCAN single point (29 atoms, 6×6×6 k-mesh): 23 s on 16 vCPUs (Intel Xeon).", "r²SCAN relaxation (29 atoms, 5×5×5 k-mesh, 5 steps): 20 s on 16 vCPUs (Intel Xeon).", "r²SCAN single point with band energies (29 atoms, 5×5×5 k-mesh, bands at 32 k-points): 37 s on 16 vCPUs (Intel Xeon).", "Together these used 31 vCPU-minutes."]}}